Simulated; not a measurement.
{"formula": "CaPt2Al5", "space_group": "Immm", "property": "plasma frequency and Fermi velocity", "method": {"name": "r²SCAN", "program": "The DFT code and BoltzTraP2 26.3.1", "known_error": "In our tests on 28 metals, its plasma frequencies missed the measured ones by 13% in the median and were mostly too high, most of all in the magnets Fe and FeSn, at 1.7 and 2.6 times the measured."}, "notes": ["BoltzTraP2 interpolated the bands from 645 irreducible k-points. The sums over the Fermi surface are at 300 K, without spin–orbit coupling. The plasma frequency is Drude's, unscreened. All electrons are taken to have one mean free path λ, which isn't calculated. Correlations that make electrons heavier are left out."], "structure": {"cell": {"a": 4.015, "b": 7.392, "c": 9.839}, "sites": [["Ca", "2a", 0, 0, 0], ["Pt", "4j", 0.5, 0, 0.2557], ["Al", "2d", 0.5, 0, 0.5], ["Al", "8l", 0, 0.1894, 0.3458]], "relaxed_in": "r²SCAN", "starting_structure": "a calculated one from the Open Quantum Materials Database"}, "values": {"plasma_frequency_eV": 5.05, "rms_fermi_velocity_1e5_m_per_s": 8.22, "resistivity_times_mean_free_path_1e-16_ohm_m2": 16.9, "lowest_plasma_frequency_eV": 4.69, "highest_plasma_frequency_eV": 5.58, "resistivity_times_mean_free_path_along_best_axis_1e-16_ohm_m2": 13.6, "resistivity_times_mean_free_path_along_worst_axis_1e-16_ohm_m2": 20.2}, "ground_state": {"method": "r²SCAN", "program": "dft", "energy_above_hull_meV_per_atom": 48, "magnetic_order": "none"}, "notes_on_the_results": {"notes": ["The plasma frequency is 5.58 eV along a, 4.84 along b and 4.69 along c, with a root mean square of 5.05. On their own k-mesh, these sums have 0.26 states per eV and atom at the Fermi level.", "The resistivity times λ is 13.6 × 10⁻¹⁶ Ω m² along a, 18.4 along b and 20.2 along c, with a harmonic mean of 16.9."]}, "run_times": {"this_property": ["r²SCAN single point with band energies (8 atoms, 288 k-points, bands at 98 k-points): 9 s on 4 vCPUs (AMD EPYC).", "r²SCAN single point with band energies, 4 runs (8 atoms, 288 k-points): from 6 s (bands at 320 k-points) to 38 s (bands at 244 k-points) on 16 vCPUs, summing to 60 s.", "BoltzTraP2, band interpolation and Boltzmann transport, 3 runs (8 atoms): from 10 s (4 bands, 98 irreducible k-points) to 12 s (5 bands, 244 irreducible k-points) on 4 vCPUs, summing to 32 s.", "Together these used 19 vCPU-minutes."]}}